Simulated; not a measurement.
{"formula": "Ti12Sb3Te", "space_group": "Pmmm", "property": "electric field gradients and quadrupole couplings", "method": {"name": "r²SCAN", "program": "dft", "known_error": "In our tests on 74 crystals, none a known magnet or with a U, 83 quadrupole couplings lay typically 10% from the measured ones, but small ones can be far off, and in four salts with nearly degenerate d orbitals Fe's Mössbauer splittings were mostly 1.6 to 3 times too large."}, "notes": ["The gradients are for atoms at rest. Vzz is the tensor's principal value of largest size. A coupling is the size of eQVzz/h, for the isotope's tabulated quadrupole moment Q (Stone, IAEA, INDC(NDS)-0833, 2021). A site's number counts its element's sites in the structure's order.", "Spin–orbit coupling is left out, which can move the gradients at and beside Sb and Te. In our tests it moved some heavy elements' by next to nothing, and Bi's in Bi₂Se₃ by over half.", "The gradients are those of the magnetic state, whose order, uneven filling of the orbitals or slight distortion can give a site a gradient or an asymmetry that the structure's symmetry forbids. Where it makes a site's atoms differ, the largest is given. An NQR line leaves out the hyperfine field of that order, which would split it.", "The remaining notes are on the crystal's structure and ground state.", "r²SCAN can give a metal moments that are too large, or that the real one lacks, and can choose the wrong order."], "caution": "Some of these results are doubtful; see the notes after them.", "values": {"sites": {"Ti1": {"Vzz_1e21_V_per_m2": -1.34, "asymmetry": 0.06, "isotope": "49Ti", "quadrupole_coupling_size_MHz": 7.98, "highest_NQR_line_MHz": 1.71}, "Ti2": {"Vzz_1e21_V_per_m2": 1.29, "asymmetry": 0.8, "isotope": "49Ti", "quadrupole_coupling_size_MHz": 7.68, "highest_NQR_line_MHz": 1.53}, "Ti3": {"Vzz_1e21_V_per_m2": -1.16, "asymmetry": 0.04, "isotope": "49Ti", "quadrupole_coupling_size_MHz": 6.95, "highest_NQR_line_MHz": 1.49}, "Ti4": {"Vzz_1e21_V_per_m2": 1.62, "asymmetry": 0.78, "isotope": "49Ti", "quadrupole_coupling_size_MHz": 9.68, "highest_NQR_line_MHz": 1.94}, "Ti5": {"Vzz_1e21_V_per_m2": -1.33, "asymmetry": 0.78, "isotope": "49Ti", "quadrupole_coupling_size_MHz": 7.92, "highest_NQR_line_MHz": 1.59}, "Sb1": {"Vzz_1e21_V_per_m2": 0.54, "asymmetry": 0.78, "Vzz_axis": "along c", "isotope": "121Sb", "quadrupole_coupling_size_MHz": 7.15, "highest_NQR_line_MHz": 1.96}, "Sb2": {"Vzz_1e21_V_per_m2": -0.22, "asymmetry": 0.61, "Vzz_axis": "along c", "isotope": "121Sb", "quadrupole_coupling_size_MHz": 2.94, "highest_NQR_line_MHz": 0.83}, "Te": {"Vzz_1e21_V_per_m2": -0.79, "asymmetry": 0.15}}}, "structure": {"cell": {"a": 5.223, "b": 5.218, "c": 10.43}, "sites": [["Ti", "2m", 0, 0.25, 0], ["Ti", "2n", 0, 0.2473, 0.5], ["Ti", "2s", 0.5, 0, 0.1251], ["Ti", "2s", 0.5, 0, 0.3739], ["Ti", "4x", 0.2492, 0.5, 0.2512], ["Sb", "1f", 0.5, 0.5, 0], ["Sb", "2q", 0, 0, 0.2507], ["Te", "1h", 0.5, 0.5, 0.5]], "relaxed_in": "r²SCAN", "starting_structure": "a guess, made by putting other elements into another crystal's structure, and relaxing or resizing it with learned potentials"}, "ground_state": {"method": "r²SCAN", "program": "dft", "energy_above_hull_meV_per_atom": 18, "magnetic_order": "ferromagnetic"}, "notes_on_the_results": {"notes": ["At Sb1, a coarser mesh of k-points changes the gradient by 9%.", "At Sb2, a coarser mesh of k-points changes the gradient by 5%.", "By Löwdin's projections, Sb1's p orbital along the axis of Vzz holds 1.31 electrons, and the two across it 1.31 each on average; Sb2's p orbital along the axis of Vzz holds 1.31 electrons, and the two across it 1.31 each on average. These counts move charge from anions to cations, so they compare only between sites with like neighbours, and to about 0.03 electron. In our tests an imbalance of under 0.2 electron followed the gradient poorly.", "At Ti1, Ti2, Ti3, Ti4, Ti5 and Te, a coarser mesh of k-points may change the gradient by up to a quarter, or by 0.04 × 10²¹ V/m² where it is small.", "Where the asymmetry is near 1, Vzz's sign and axis say little."]}, "run_times": {"this_property": ["r²SCAN single point with electric field gradients, 2 runs (16 atoms, spin-polarised): 73 s (294 k-points) and 92 s (648 k-points) on 16 vCPUs (AMD EPYC).", "r²SCAN single point (16 atoms, 384 k-points, spin-polarised): 81 s on 16 vCPUs (AMD EPYC).", "Together these used 66 vCPU-minutes."]}}